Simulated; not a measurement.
{"material": "amorphous Ti₀.₇Zr₀.₃O₂ on GaN", "family": "amorphous insulators on GaN and silicon carbide", "design": {"channel": "GaN", "host": "Ti", "guest": "Zr", "share": 0.3, "nitrogen": 0}, "what": "one periodic stack of amorphous Ti₀.₇Zr₀.₃O₂ and GaN(0001), with two interfaces", "formula": "Ga120Ti25Zr11H18N120O81", "method": "Quenched from the melt with the learned potential PET-MAD, and partly relaxed in r²SCAN with the channel's inner planes held. The barriers use this stack's line-up, HSE06 edges for the channel, and dielectric-dependent PBE0 edges for the vibrating glass. The channel is two mirrored halves, whose backs are capped with hydrogen and face each other across a gap.", "check_against_measurements": {"summary": "Barriers for holes were compared with 18 photoemission values from three groups, mostly of simple oxides on GaN. A change of insulator within one group's values was 0.63 eV off, against 1.03 eV for predicting no change, but among the metal oxides alone it was hardly better than predicting no change. Barriers for electrons failed the same check (1.6 eV off, no better than no change), and oxynitrides, the interface's own dipole and the other properties are unchecked.", "properties": {"barrier for holes": {"bar": "missed, with an error in a change of 0.63 eV, where 0.5 was allowed and predicting no change gives 1.03", "least_change_taken_as_resolved": "0.65 eV"}}, "failed": {"barrier for electrons": "an error in a change of 1.63 eV, against a bar of 0.50 and 1.60 for predicting no change"}}, "known_limit": "Against 12 measured cases on GaN and SiC, ten of this method's conduction edges were within about 0.8 eV, as often high as low. MgO's was about 3 eV too low, and that of an oxide of Al and Ti 1.5 eV too high. So a change in the barrier for electrons between insulators was no better than predicting none.", "caveats": ["By our own rule, a cell is partly crystallised if its cations' strongest Bragg peak is over half a perfect crystal's. Glassy ones have 0.15 to 0.4 of it, and some lie between.", "The hybrid's gaps of these glasses can miss those of real films by about 2 eV either way. Silica's is 9.9 eV against a measured 8.9 (Afanas'ev and Stesmans, 2000), and MgO's barriers on GaN are 2.3 eV for holes and 0.1 for electrons, against a measured 1.2 and 2.8 (Supardan and colleagues, 2019)."], "against_photoemission": "This very pair wasn't compared. In the check's TiO₂ on GaN, the insulator's conduction edge over the channel's valence edge is 0.53 eV above one group's measured value, and the barrier for holes is 0.34 eV above one group's measured value. This design may miss by another amount.", "quench_ps": 13.8, "partly_crystallised": false, "strongest_bragg_peak_of_the_cations": 0.218, "barriers_ev": {"electrons": 0.728, "holes": 0.73}, "r2scan_gap_at_one_k_point_ev": 2.335, "largest_force_left_ev_angstrom": 0.559, "structure_from_learned_potential": {"lattice_angstrom": [[9.567, 5.524, 0.0], [-9.567, 5.524, 0.0], [0.0, 0.0, 45.353]], "sites_fractional": [["Ga", 0.9958, 0.4944, 0.6174], ["Ga", 0.1637, 0.8299, 0.6188], ["Ga", 0.0019, 0.0004, 0.6197], ["Ga", 0.1677, 0.3306, 0.6189], ["Ga", 0.3257, 0.6625, 0.6165], ["Ga", 0.3346, 0.1659, 0.6182], ["Ga", 0.4994, 0.503, 0.618], ["Ga", 0.6664, 0.8305, 0.6186], ["Ga", 0.498, 0.9959, 0.618], ["Ga", 0.6657, 0.3275, 0.6204], ["Ga", 0.8291, 0.6639, 0.6194], ["Ga", 0.8337, 0.1637, 0.6173], ["N", 0.1596, 0.6632, 0.6031], ["N", 0.3301, 0.9968, 0.6044], ["N", 0.1674, 0.1648, 0.6045], ["N", 0.3307, 0.4972, 0.6037], ["N", 0.4978, 0.8285, 0.605], ["N", 0.5022, 0.3349, 0.6057], ["N", 0.6659, 0.666, 0.6036], ["N", 0.834, 0.9973, 0.6045], ["N", 0.6662, 0.163, 0.6041], ["N", 0.8291, 0.4963, 0.6053], ["N", 0.9968, 0.8316, 0.6057], ["N", 0.0016, 0.331, 0.6044], ["Ga", 0.1655, 0.6665, 0.5608], ["Ga", 0.3326, 0.9993, 0.5614], ["Ga", 0.1666, 0.1663, 0.5615], ["Ga", 0.333, 0.4993, 0.5611], ["Ga", 0.5002, 0.8328, 0.5615], ["Ga", 0.5009, 0.3339, 0.5619], ["Ga", 0.6668, 0.6668, 0.5612], ["Ga", 0.8337, 0.9994, 0.5615], ["Ga", 0.6667, 0.1666, 0.5614], ["Ga", 0.8323, 0.4995, 0.5619], ["Ga", 0.9994, 0.8332, 0.5621], ["Ga", 0.0008, 0.3332, 0.5613], ["N", 0.0, 0.5, 0.5473], ["N", 0.1667, 0.8333, 0.5473], ["N", 0.0, 0.0, 0.5473], ["N", 0.1667, 0.3333, 0.5473], ["N", 0.3333, 0.6667, 0.5473], ["N", 0.3333, 0.1667, 0.5473], ["N", 0.5, 0.5, 0.5473], ["N", 0.6667, 0.8333, 0.5473], ["N", 0.5, 0.0, 0.5473], ["N", 0.6667, 0.3333, 0.5473], ["N", 0.8333, 0.6667, 0.5473], ["N", 0.8333, 0.1667, 0.5473], ["Ga", 0.0, 0.5, 0.5041], ["Ga", 0.1667, 0.8333, 0.5041], ["Ga", 0.0, 0.0, 0.5041], ["Ga", 0.1667, 0.3333, 0.5041], ["Ga", 0.3333, 0.6667, 0.5041], ["Ga", 0.3333, 0.1667, 0.5041], ["Ga", 0.5, 0.5, 0.5041], ["Ga", 0.6667, 0.8333, 0.5041], ["Ga", 0.5, 0.0, 0.5041], ["Ga", 0.6667, 0.3333, 0.5041], ["Ga", 0.8333, 0.6667, 0.5041], ["Ga", 0.8333, 0.1667, 0.5041], ["N", 0.1667, 0.6667, 0.49], ["N", 0.3333, 1.0, 0.49], ["N", 0.1667, 0.1667, 0.49], ["N", 0.3333, 0.5, 0.49], ["N", 0.5, 0.8333, 0.49], ["N", 0.5, 0.3333, 0.49], ["N", 0.6667, 0.6667, 0.49], ["N", 0.8333, 1.0, 0.49], ["N", 0.6667, 0.1667, 0.49], ["N", 0.8333, 0.5, 0.49], ["N", 0.0, 0.8333, 0.49], ["N", 1.0, 0.3333, 0.49], ["Ga", 0.1667, 0.6667, 0.4469], ["Ga", 0.3333, 1.0, 0.4469], ["Ga", 0.1667, 0.1667, 0.4469], ["Ga", 0.3333, 0.5, 0.4469], ["Ga", 0.5, 0.8333, 0.4469], ["Ga", 0.5, 0.3333, 0.4469], ["Ga", 0.6667, 0.6667, 0.4469], ["Ga", 0.8333, 1.0, 0.4469], ["Ga", 0.6667, 0.1667, 0.4469], ["Ga", 0.8333, 0.5, 0.4469], ["Ga", 0.0, 0.8333, 0.4469], ["Ga", 1.0, 0.3333, 0.4469], ["N", 0.0, 0.5, 0.4327], ["N", 0.1667, 0.8333, 0.4327], ["N", 0.0, 0.0, 0.4327], ["N", 0.1667, 0.3333, 0.4327], ["N", 0.3333, 0.6667, 0.4327], ["N", 0.3333, 0.1667, 0.4327], ["N", 0.5, 0.5, 0.4327], ["N", 0.6667, 0.8333, 0.4327], ["N", 0.5, 0.0, 0.4327], ["N", 0.6667, 0.3333, 0.4327], ["N", 0.8333, 0.6667, 0.4327], ["N", 0.8333, 0.1667, 0.4327], ["Ga", 0.0, 0.5, 0.3896], ["Ga", 0.1667, 0.8333, 0.3896], ["Ga", 0.0, 0.0, 0.3896], ["Ga", 0.1667, 0.3333, 0.3896], ["Ga", 0.3333, 0.6667, 0.3896], ["Ga", 0.3333, 0.1667, 0.3896], ["Ga", 0.5, 0.5, 0.3896], ["Ga", 0.6667, 0.8333, 0.3896], ["Ga", 0.5, 0.0, 0.3896], ["Ga", 0.6667, 0.3333, 0.3896], ["Ga", 0.8333, 0.6667, 0.3896], ["Ga", 0.8333, 0.1667, 0.3896], ["N", 0.1667, 0.6667, 0.3755], ["N", 0.3333, 1.0, 0.3755], ["N", 0.1667, 0.1667, 0.3755], ["N", 0.3333, 0.5, 0.3755], ["N", 0.5, 0.8333, 0.3755], ["N", 0.5, 0.3333, 0.3755], ["N", 0.6667, 0.6667, 0.3755], ["N", 0.8333, 1.0, 0.3755], ["N", 0.6667, 0.1667, 0.3755], ["N", 0.8333, 0.5, 0.3755], ["N", 0.0, 0.8333, 0.3755], ["N", 1.0, 0.3333, 0.3755], ["H", 0.3333, 1.0, 0.353], ["H", 0.1667, 0.1667, 0.353], ["H", 0.3333, 0.5, 0.353], ["H", 0.5, 0.8333, 0.353], ["H", 0.6667, 0.6667, 0.353], ["H", 0.6667, 0.1667, 0.353], ["H", 0.8333, 0.5, 0.353], ["H", 0.0, 0.8333, 0.353], ["H", 1.0, 0.3333, 0.353], ["Ga", 0.9975, 0.501, 0.0073], ["Ga", 0.1654, 0.8393, 0.9995], ["Ga", 0.9966, 0.0008, 0.0013], ["Ga", 0.1629, 0.3297, 0.9988], ["Ga", 0.3321, 0.6693, 0.0009], ["Ga", 0.3354, 0.1728, 0.0002], ["Ga", 0.4958, 0.5057, 0.9999], ["Ga", 0.664, 0.836, 0.998], ["Ga", 0.4977, 0.0043, 0.9997], ["Ga", 0.6647, 0.3367, 0.0006], ["Ga", 0.8351, 0.671, 0.0009], ["Ga", 0.827, 0.1628, 0.0014], ["N", 0.1645, 0.6705, 0.0137], ["N", 0.3321, 0.0032, 0.0141], ["N", 0.1662, 0.1667, 0.0144], ["N", 0.3264, 0.4987, 0.014], ["N", 0.4978, 0.8371, 0.0142], ["N", 0.4996, 0.3409, 0.0146], ["N", 0.6657, 0.6697, 0.0133], ["N", 0.8296, 0.9976, 0.0151], ["N", 0.6626, 0.1705, 0.0148], ["N", 0.8322, 0.5025, 0.0152], ["N", 0.0014, 0.8368, 0.0155], ["N", 0.9962, 0.3323, 0.0139], ["Ga", 0.1683, 0.6693, 0.0578], ["Ga", 0.3336, 0.0008, 0.057], ["Ga", 0.1669, 0.1663, 0.0571], ["Ga", 0.3325, 0.4991, 0.057], ["Ga", 0.5009, 0.8347, 0.057], ["Ga", 0.4997, 0.3344, 0.0572], ["Ga", 0.6663, 0.6675, 0.0567], ["Ga", 0.8325, 0.9985, 0.0575], ["Ga", 0.6655, 0.1669, 0.0574], ["Ga", 0.8315, 0.5002, 0.0583], ["Ga", 0.0007, 0.8342, 0.0576], ["Ga", 0.9998, 0.3314, 0.0578], ["N", 0.0, 0.5, 0.0714], ["N", 0.1667, 0.8333, 0.0714], ["N", 0.0, 0.0, 0.0714], ["N", 0.1667, 0.3333, 0.0714], ["N", 0.3333, 0.6667, 0.0714], ["N", 0.3333, 0.1667, 0.0714], ["N", 0.5, 0.5, 0.0714], ["N", 0.6667, 0.8333, 0.0714], ["N", 0.5, 0.0, 0.0714], ["N", 0.6667, 0.3333, 0.0714], ["N", 0.8333, 0.6667, 0.0714], ["N", 0.8333, 0.1667, 0.0714], ["Ga", 0.0, 0.5, 0.1145], ["Ga", 0.1667, 0.8333, 0.1145], ["Ga", 0.0, 0.0, 0.1145], ["Ga", 0.1667, 0.3333, 0.1145], ["Ga", 0.3333, 0.6667, 0.1145], ["Ga", 0.3333, 0.1667, 0.1145], ["Ga", 0.5, 0.5, 0.1145], ["Ga", 0.6667, 0.8333, 0.1145], ["Ga", 0.5, 0.0, 0.1145], ["Ga", 0.6667, 0.3333, 0.1145], ["Ga", 0.8333, 0.6667, 0.1145], ["Ga", 0.8333, 0.1667, 0.1145], ["N", 0.1667, 0.6667, 0.1286], ["N", 0.3333, 1.0, 0.1286], ["N", 0.1667, 0.1667, 0.1286], ["N", 0.3333, 0.5, 0.1286], ["N", 0.5, 0.8333, 0.1286], ["N", 0.5, 0.3333, 0.1286], ["N", 0.6667, 0.6667, 0.1286], ["N", 0.8333, 1.0, 0.1286], ["N", 0.6667, 0.1667, 0.1286], ["N", 0.8333, 0.5, 0.1286], ["N", 0.0, 0.8333, 0.1286], ["N", 1.0, 0.3333, 0.1286], ["Ga", 0.1667, 0.6667, 0.1718], ["Ga", 0.3333, 1.0, 0.1718], ["Ga", 0.1667, 0.1667, 0.1718], ["Ga", 0.3333, 0.5, 0.1718], ["Ga", 0.5, 0.8333, 0.1718], ["Ga", 0.5, 0.3333, 0.1718], ["Ga", 0.6667, 0.6667, 0.1718], ["Ga", 0.8333, 1.0, 0.1718], ["Ga", 0.6667, 0.1667, 0.1718], ["Ga", 0.8333, 0.5, 0.1718], ["Ga", 0.0, 0.8333, 0.1718], ["Ga", 1.0, 0.3333, 0.1718], ["N", 0.0, 0.5, 0.1859], ["N", 0.1667, 0.8333, 0.1859], ["N", 0.0, 0.0, 0.1859], ["N", 0.1667, 0.3333, 0.1859], ["N", 0.3333, 0.6667, 0.1859], ["N", 0.3333, 0.1667, 0.1859], ["N", 0.5, 0.5, 0.1859], ["N", 0.6667, 0.8333, 0.1859], ["N", 0.5, 0.0, 0.1859], ["N", 0.6667, 0.3333, 0.1859], ["N", 0.8333, 0.6667, 0.1859], ["N", 0.8333, 0.1667, 0.1859], ["Ga", 0.0, 0.5, 0.2291], ["Ga", 0.1667, 0.8333, 0.2291], ["Ga", 0.0, 0.0, 0.2291], ["Ga", 0.1667, 0.3333, 0.2291], ["Ga", 0.3333, 0.6667, 0.2291], ["Ga", 0.3333, 0.1667, 0.2291], ["Ga", 0.5, 0.5, 0.2291], ["Ga", 0.6667, 0.8333, 0.2291], ["Ga", 0.5, 0.0, 0.2291], ["Ga", 0.6667, 0.3333, 0.2291], ["Ga", 0.8333, 0.6667, 0.2291], ["Ga", 0.8333, 0.1667, 0.2291], ["N", 0.1667, 0.6667, 0.2432], ["N", 0.3333, 1.0, 0.2432], ["N", 0.1667, 0.1667, 0.2432], ["N", 0.3333, 0.5, 0.2432], ["N", 0.5, 0.8333, 0.2432], ["N", 0.5, 0.3333, 0.2432], ["N", 0.6667, 0.6667, 0.2432], ["N", 0.8333, 1.0, 0.2432], ["N", 0.6667, 0.1667, 0.2432], ["N", 0.8333, 0.5, 0.2432], ["N", 0.0, 0.8333, 0.2432], ["N", 1.0, 0.3333, 0.2432], ["H", 0.3333, 1.0, 0.2657], ["H", 0.1667, 0.1667, 0.2657], ["H", 0.3333, 0.5, 0.2657], ["H", 0.5, 0.8333, 0.2657], ["H", 0.6667, 0.6667, 0.2657], ["H", 0.6667, 0.1667, 0.2657], ["H", 0.8333, 0.5, 0.2657], ["H", 0.0, 0.8333, 0.2657], ["H", 1.0, 0.3333, 0.2657], ["O", 0.4846, 0.0074, 0.958], ["O", 0.2277, 0.6538, 0.8621], ["O", 0.2466, 0.0523, 0.775], ["Zr", 0.853, 0.1864, 0.8816], ["Ti", 0.3354, 0.2689, 0.8795], ["Zr", 0.3284, 0.0268, 0.9309], ["O", 0.4385, 0.1308, 0.8245], ["O", 0.0707, 0.513, 0.7744], ["Ti", 0.661, 0.4078, 0.7359], ["O", 0.9778, 0.4742, 0.6593], ["O", 0.2233, 0.2869, 0.9042], ["O", 0.9327, 0.1077, 0.9106], ["Ti", 0.5137, 0.7849, 0.7949], ["Ti", 0.4502, 0.6661, 0.9366], ["O", 0.227, 0.6147, 0.7099], ["O", 0.8157, 0.2314, 0.7655], ["O", 0.98, 0.3497, 0.7188], ["Zr", 0.069, 0.8739, 0.7937], ["O", 0.4872, 0.0998, 0.7656], ["O", 0.9195, 0.7763, 0.905], ["O", 0.5109, 0.7388, 0.8546], ["O", 0.6454, 0.4856, 0.845], ["O", 0.7888, 0.6503, 0.6593], ["O", 0.314, 0.3607, 0.7108], ["Ti", 0.7704, 0.4146, 0.8431], ["O", 0.7561, 0.096, 0.709], ["O", 0.3107, 0.9174, 0.8935], ["Ti", 0.0838, 0.154, 0.9317], ["Ti", 0.1158, 0.6407, 0.6771], ["Ti", 0.114, 0.6185, 0.739], ["O", 0.4967, 0.5489, 0.6577], ["O", 0.6634, 0.2891, 0.6607], ["O", 0.6033, 0.9945, 0.7999], ["O", 0.4816, 0.518, 0.9582], ["O", 0.9795, 0.9844, 0.9607], ["O", 0.173, 0.8648, 0.9585], ["Ti", 0.2198, 0.4809, 0.8701], ["Ti", 0.4087, 0.2037, 0.7881], ["Ti", 0.958, 0.199, 0.7434], ["O", 0.8165, 0.4879, 0.7583], ["O", 0.0211, 0.1181, 0.7136], ["O", 0.9295, 0.8403, 0.7624], ["Ti", 0.869, 0.3968, 0.7837], ["O", 0.343, 0.5901, 0.9023], ["Ti", 0.7861, 0.6346, 0.8834], ["O", 0.8153, 0.0138, 0.7549], ["O", 0.4617, 0.98, 0.7185], ["O", 0.2442, 0.1058, 0.861], ["O", 0.8821, 0.6967, 0.9623], ["O", 0.6878, 0.3006, 0.8059], ["O", 0.0835, 0.2565, 0.773], ["O", 0.1528, 0.0285, 0.9215], ["O", 0.3338, 0.505, 0.7618], ["Zr", 0.1983, 0.1792, 0.6881], ["O", 0.4843, 0.9936, 0.6579], ["O", 0.6195, 0.8202, 0.9582], ["O", 0.6318, 0.5051, 0.7083], ["Ti", 0.8174, 0.9036, 0.8333], ["O", 0.7119, 0.24, 0.8585], ["O", 0.9344, 0.4442, 0.824], ["O", 0.9974, 0.6784, 0.8022], ["O", 0.3458, 0.1697, 0.6593], ["O", 0.335, 0.7359, 0.8007], ["Zr", 0.5372, 0.3847, 0.9376], ["O", 0.5117, 0.8378, 0.9129], ["Ti", 0.4725, 0.5117, 0.7392], ["Zr", 0.1419, 0.6332, 0.8186], ["Zr", 0.4838, 0.1277, 0.6838], ["Ti", 0.6662, 0.6624, 0.6824], ["O", 0.2993, 0.085, 0.7122], ["O", 0.6909, 0.1185, 0.9092], ["O", 0.6347, 0.6303, 0.7577], ["O", 0.6737, 0.373, 0.9613], ["Zr", 0.8428, 0.9953, 0.6852], ["Zr", 0.6334, 0.0412, 0.7493], ["O", 0.2702, 0.6294, 0.6557], ["O", 0.1969, 0.3307, 0.6597], ["O", 0.7732, 0.1085, 0.9642], ["O", 0.3234, 0.6582, 0.9607], ["Ti", 0.4159, 0.7915, 0.8772], ["O", 0.868, 0.5331, 0.8739], ["O", 0.6929, 0.837, 0.6593], ["O", 0.4832, 0.9654, 0.8539], ["O", 0.6366, 0.5367, 0.9072], ["O", 0.1191, 0.28, 0.9606], ["O", 0.4973, 0.3461, 0.7568], ["O", 0.7737, 0.8165, 0.711], ["O", 0.1424, 0.7931, 0.6589], ["Ti", 0.6373, 0.0009, 0.9394], ["O", 0.8519, 0.1645, 0.6582], ["O", 0.4933, 0.635, 0.7093], ["O", 0.8073, 0.0516, 0.8491], ["O", 0.1944, 0.8039, 0.7521], ["O", 0.018, 0.0277, 0.6608], ["Ti", 0.2383, 0.3925, 0.7926], ["O", 0.1909, 0.459, 0.8261], ["Zr", 0.8329, 0.2949, 0.6871], ["Ti", 0.5457, 0.5868, 0.8427], ["Ti", 0.3143, 0.9867, 0.8547], ["O", 0.6575, 0.2609, 0.7158], ["O", 0.0432, 0.3677, 0.8796], ["Ti", 0.3271, 0.9865, 0.7417], ["O", 0.9895, 0.9481, 0.8233], ["O", 0.0041, 0.6199, 0.7102], ["O", 0.3812, 0.4404, 0.8607], ["O", 0.3268, 0.2976, 0.8035], ["O", 0.743, 0.7419, 0.8569], ["O", 0.1992, 0.8548, 0.8306], ["O", 0.7174, 0.8329, 0.8004], ["Ti", 0.7654, 0.8208, 0.7547], ["Ti", 0.5988, 0.1132, 0.8266], ["O", 0.3705, 0.1973, 0.9602], ["Zr", 0.3256, 0.5191, 0.6837], ["Ti", 0.9994, 0.8447, 0.9405], ["O", 0.5492, 0.8291, 0.7566], ["O", 0.4451, 0.2291, 0.9052], ["O", 0.4857, 0.5972, 0.8082]]}, "structure_after_r2scan": {"lattice_angstrom": [[9.567, 5.524, 0.0], [-9.567, 5.524, 0.0], [0.0, 0.0, 45.353]], "sites_fractional": [["Ga", 0.9985, 0.4961, 0.6173], ["Ga", 0.1657, 0.8306, 0.6187], ["Ga", 0.0046, 0.0018, 0.6195], ["Ga", 0.1705, 0.332, 0.6191], ["Ga", 0.328, 0.6633, 0.6167], ["Ga", 0.337, 0.1668, 0.618], ["Ga", 0.5019, 0.5048, 0.618], ["Ga", 0.6694, 0.8321, 0.6186], ["Ga", 0.5001, 0.997, 0.6176], ["Ga", 0.6684, 0.3287, 0.6198], ["Ga", 0.831, 0.6645, 0.619], ["Ga", 0.8359, 0.1648, 0.6171], ["N", 0.1622, 0.6643, 0.6031], ["N", 0.3319, 0.9974, 0.6043], ["N", 0.1701, 0.1665, 0.6044], ["N", 0.3329, 0.4984, 0.6037], ["N", 0.5, 0.8292, 0.605], ["N", 0.5045, 0.3364, 0.6055], ["N", 0.6682, 0.6674, 0.6034], ["N", 0.8367, 0.9988, 0.6043], ["N", 0.6683, 0.1637, 0.6038], ["N", 0.8318, 0.4974, 0.605], ["N", 0.9992, 0.8325, 0.6055], ["N", 0.0041, 0.3325, 0.6044], ["Ga", 0.1659, 0.6666, 0.5608], ["Ga", 0.3328, 0.9994, 0.5614], ["Ga", 0.167, 0.1667, 0.5616], ["Ga", 0.3332, 0.4994, 0.5612], ["Ga", 0.5005, 0.8329, 0.5616], ["Ga", 0.5012, 0.3342, 0.562], ["Ga", 0.667, 0.667, 0.5611], ["Ga", 0.834, 0.9996, 0.5615], ["Ga", 0.667, 0.1666, 0.5613], ["Ga", 0.8327, 0.4997, 0.5618], ["Ga", 0.9997, 0.8334, 0.5621], ["Ga", 0.0013, 0.3335, 0.5614], ["N", 0.0, 0.5, 0.5473], ["N", 0.1667, 0.8333, 0.5473], ["N", 0.0, 0.0, 0.5473], ["N", 0.1667, 0.3333, 0.5473], ["N", 0.3333, 0.6667, 0.5473], ["N", 0.3333, 0.1667, 0.5473], ["N", 0.5, 0.5, 0.5473], ["N", 0.6667, 0.8333, 0.5473], ["N", 0.5, 0.0, 0.5473], ["N", 0.6667, 0.3333, 0.5473], ["N", 0.8333, 0.6667, 0.5473], ["N", 0.8333, 0.1667, 0.5473], ["Ga", 0.0, 0.5, 0.5041], ["Ga", 0.1667, 0.8333, 0.5041], ["Ga", 0.0, 0.0, 0.5041], ["Ga", 0.1667, 0.3333, 0.5041], ["Ga", 0.3333, 0.6667, 0.5041], ["Ga", 0.3333, 0.1667, 0.5041], ["Ga", 0.5, 0.5, 0.5041], ["Ga", 0.6667, 0.8333, 0.5041], ["Ga", 0.5, 0.0, 0.5041], ["Ga", 0.6667, 0.3333, 0.5041], ["Ga", 0.8333, 0.6667, 0.5041], ["Ga", 0.8333, 0.1667, 0.5041], ["N", 0.1667, 0.6667, 0.49], ["N", 0.3333, 1.0, 0.49], ["N", 0.1667, 0.1667, 0.49], ["N", 0.3333, 0.5, 0.49], ["N", 0.5, 0.8333, 0.49], ["N", 0.5, 0.3333, 0.49], ["N", 0.6667, 0.6667, 0.49], ["N", 0.8333, 1.0, 0.49], ["N", 0.6667, 0.1667, 0.49], ["N", 0.8333, 0.5, 0.49], ["N", 0.0, 0.8333, 0.49], ["N", 1.0, 0.3333, 0.49], ["Ga", 0.1667, 0.6667, 0.4469], ["Ga", 0.3333, 1.0, 0.4469], ["Ga", 0.1667, 0.1667, 0.4469], ["Ga", 0.3333, 0.5, 0.4469], ["Ga", 0.5, 0.8333, 0.4469], ["Ga", 0.5, 0.3333, 0.4469], ["Ga", 0.6667, 0.6667, 0.4469], ["Ga", 0.8333, 1.0, 0.4469], ["Ga", 0.6667, 0.1667, 0.4469], ["Ga", 0.8333, 0.5, 0.4469], ["Ga", 0.0, 0.8333, 0.4469], ["Ga", 1.0, 0.3333, 0.4469], ["N", 0.0, 0.5, 0.4327], ["N", 0.1667, 0.8333, 0.4327], ["N", 0.0, 0.0, 0.4327], ["N", 0.1667, 0.3333, 0.4327], ["N", 0.3333, 0.6667, 0.4327], ["N", 0.3333, 0.1667, 0.4327], ["N", 0.5, 0.5, 0.4327], ["N", 0.6667, 0.8333, 0.4327], ["N", 0.5, 0.0, 0.4327], ["N", 0.6667, 0.3333, 0.4327], ["N", 0.8333, 0.6667, 0.4327], ["N", 0.8333, 0.1667, 0.4327], ["Ga", 0.0, 0.5, 0.3896], ["Ga", 0.1667, 0.8333, 0.3896], ["Ga", 0.0, 0.0, 0.3896], ["Ga", 0.1667, 0.3333, 0.3896], ["Ga", 0.3333, 0.6667, 0.3896], ["Ga", 0.3333, 0.1667, 0.3896], ["Ga", 0.5, 0.5, 0.3896], ["Ga", 0.6667, 0.8333, 0.3896], ["Ga", 0.5, 0.0, 0.3896], ["Ga", 0.6667, 0.3333, 0.3896], ["Ga", 0.8333, 0.6667, 0.3896], ["Ga", 0.8333, 0.1667, 0.3896], ["N", 0.1667, 0.6667, 0.3755], ["N", 0.3333, 1.0, 0.3755], ["N", 0.1667, 0.1667, 0.3755], ["N", 0.3333, 0.5, 0.3755], ["N", 0.5, 0.8333, 0.3755], ["N", 0.5, 0.3333, 0.3755], ["N", 0.6667, 0.6667, 0.3755], ["N", 0.8333, 1.0, 0.3755], ["N", 0.6667, 0.1667, 0.3755], ["N", 0.8333, 0.5, 0.3755], ["N", 0.0, 0.8333, 0.3755], ["N", 1.0, 0.3333, 0.3755], ["H", 0.3333, 1.0, 0.353], ["H", 0.1667, 0.1667, 0.353], ["H", 0.3333, 0.5, 0.353], ["H", 0.5, 0.8333, 0.353], ["H", 0.6667, 0.6667, 0.353], ["H", 0.6667, 0.1667, 0.353], ["H", 0.8333, 0.5, 0.353], ["H", 0.0, 0.8333, 0.353], ["H", 1.0, 0.3333, 0.353], ["Ga", 0.9992, 0.5006, 0.0067], ["Ga", 0.1667, 0.8374, 0.9989], ["Ga", 0.9999, 0.0013, 0.0008], ["Ga", 0.1672, 0.3307, 0.9985], ["Ga", 0.3328, 0.6681, 0.0009], ["Ga", 0.3336, 0.1689, 0.0002], ["Ga", 0.4972, 0.5052, 0.0002], ["Ga", 0.6649, 0.833, 0.9985], ["Ga", 0.4994, 0.003, 0.9994], ["Ga", 0.6648, 0.3359, 0.0004], ["Ga", 0.8374, 0.6714, 0.0004], ["Ga", 0.8285, 0.1624, 0.0009], ["N", 0.1657, 0.6698, 0.0138], ["N", 0.3335, 0.0014, 0.0139], ["N", 0.1669, 0.1668, 0.0147], ["N", 0.3285, 0.4995, 0.0145], ["N", 0.4995, 0.8362, 0.0141], ["N", 0.498, 0.3379, 0.0145], ["N", 0.6679, 0.6686, 0.0135], ["N", 0.8315, 0.9969, 0.0145], ["N", 0.6643, 0.1696, 0.0145], ["N", 0.8333, 0.5018, 0.0147], ["N", 0.0038, 0.8371, 0.0153], ["N", 0.9988, 0.3319, 0.0133], ["Ga", 0.1682, 0.6692, 0.0577], ["Ga", 0.3336, 0.0004, 0.0568], ["Ga", 0.1669, 0.1663, 0.0572], ["Ga", 0.3326, 0.4993, 0.0571], ["Ga", 0.5008, 0.8346, 0.0569], ["Ga", 0.4992, 0.334, 0.0571], ["Ga", 0.6667, 0.6673, 0.0568], ["Ga", 0.8329, 0.9984, 0.0572], ["Ga", 0.6655, 0.1667, 0.0571], ["Ga", 0.8316, 0.5002, 0.058], ["Ga", 0.001, 0.8344, 0.0574], ["Ga", 0.0002, 0.3314, 0.0575], ["N", 0.0, 0.5, 0.0714], ["N", 0.1667, 0.8333, 0.0714], ["N", 0.0, 0.0, 0.0714], ["N", 0.1667, 0.3333, 0.0714], ["N", 0.3333, 0.6667, 0.0714], ["N", 0.3333, 0.1667, 0.0714], ["N", 0.5, 0.5, 0.0714], ["N", 0.6667, 0.8333, 0.0714], ["N", 0.5, 0.0, 0.0714], ["N", 0.6667, 0.3333, 0.0714], ["N", 0.8333, 0.6667, 0.0714], ["N", 0.8333, 0.1667, 0.0714], ["Ga", 0.0, 0.5, 0.1145], ["Ga", 0.1667, 0.8333, 0.1145], ["Ga", 0.0, 0.0, 0.1145], ["Ga", 0.1667, 0.3333, 0.1145], ["Ga", 0.3333, 0.6667, 0.1145], ["Ga", 0.3333, 0.1667, 0.1145], ["Ga", 0.5, 0.5, 0.1145], ["Ga", 0.6667, 0.8333, 0.1145], ["Ga", 0.5, 0.0, 0.1145], ["Ga", 0.6667, 0.3333, 0.1145], ["Ga", 0.8333, 0.6667, 0.1145], ["Ga", 0.8333, 0.1667, 0.1145], ["N", 0.1667, 0.6667, 0.1286], ["N", 0.3333, 1.0, 0.1286], ["N", 0.1667, 0.1667, 0.1286], ["N", 0.3333, 0.5, 0.1286], ["N", 0.5, 0.8333, 0.1286], ["N", 0.5, 0.3333, 0.1286], ["N", 0.6667, 0.6667, 0.1286], ["N", 0.8333, 1.0, 0.1286], ["N", 0.6667, 0.1667, 0.1286], ["N", 0.8333, 0.5, 0.1286], ["N", 0.0, 0.8333, 0.1286], ["N", 1.0, 0.3333, 0.1286], ["Ga", 0.1667, 0.6667, 0.1718], ["Ga", 0.3333, 1.0, 0.1718], ["Ga", 0.1667, 0.1667, 0.1718], ["Ga", 0.3333, 0.5, 0.1718], ["Ga", 0.5, 0.8333, 0.1718], ["Ga", 0.5, 0.3333, 0.1718], ["Ga", 0.6667, 0.6667, 0.1718], ["Ga", 0.8333, 1.0, 0.1718], ["Ga", 0.6667, 0.1667, 0.1718], ["Ga", 0.8333, 0.5, 0.1718], ["Ga", 0.0, 0.8333, 0.1718], ["Ga", 1.0, 0.3333, 0.1718], ["N", 0.0, 0.5, 0.1859], ["N", 0.1667, 0.8333, 0.1859], ["N", 0.0, 0.0, 0.1859], ["N", 0.1667, 0.3333, 0.1859], ["N", 0.3333, 0.6667, 0.1859], ["N", 0.3333, 0.1667, 0.1859], ["N", 0.5, 0.5, 0.1859], ["N", 0.6667, 0.8333, 0.1859], ["N", 0.5, 0.0, 0.1859], ["N", 0.6667, 0.3333, 0.1859], ["N", 0.8333, 0.6667, 0.1859], ["N", 0.8333, 0.1667, 0.1859], ["Ga", 0.0, 0.5, 0.2291], ["Ga", 0.1667, 0.8333, 0.2291], ["Ga", 0.0, 0.0, 0.2291], ["Ga", 0.1667, 0.3333, 0.2291], ["Ga", 0.3333, 0.6667, 0.2291], ["Ga", 0.3333, 0.1667, 0.2291], ["Ga", 0.5, 0.5, 0.2291], ["Ga", 0.6667, 0.8333, 0.2291], ["Ga", 0.5, 0.0, 0.2291], ["Ga", 0.6667, 0.3333, 0.2291], ["Ga", 0.8333, 0.6667, 0.2291], ["Ga", 0.8333, 0.1667, 0.2291], ["N", 0.1667, 0.6667, 0.2432], ["N", 0.3333, 1.0, 0.2432], ["N", 0.1667, 0.1667, 0.2432], ["N", 0.3333, 0.5, 0.2432], ["N", 0.5, 0.8333, 0.2432], ["N", 0.5, 0.3333, 0.2432], ["N", 0.6667, 0.6667, 0.2432], ["N", 0.8333, 1.0, 0.2432], ["N", 0.6667, 0.1667, 0.2432], ["N", 0.8333, 0.5, 0.2432], ["N", 0.0, 0.8333, 0.2432], ["N", 1.0, 0.3333, 0.2432], ["H", 0.3333, 1.0, 0.2657], ["H", 0.1667, 0.1667, 0.2657], ["H", 0.3333, 0.5, 0.2657], ["H", 0.5, 0.8333, 0.2657], ["H", 0.6667, 0.6667, 0.2657], ["H", 0.6667, 0.1667, 0.2657], ["H", 0.8333, 0.5, 0.2657], ["H", 0.0, 0.8333, 0.2657], ["H", 1.0, 0.3333, 0.2657], ["O", 0.4952, 0.0076, 0.9577], ["O", 0.2425, 0.6606, 0.8602], ["O", 0.2697, 0.0651, 0.774], ["Zr", 0.8822, 0.1708, 0.8806], ["Ti", 0.407, 0.2907, 0.878], ["Zr", 0.3407, 0.0155, 0.9292], ["O", 0.4541, 0.1264, 0.8235], ["O", 0.0795, 0.5109, 0.7734], ["Ti", 0.675, 0.4158, 0.7351], ["O", 0.9844, 0.4797, 0.6591], ["O", 0.3132, 0.2995, 0.9102], ["O", 0.9997, 0.1332, 0.9086], ["Ti", 0.5317, 0.7866, 0.7936], ["Ti", 0.446, 0.6589, 0.9366], ["O", 0.2378, 0.6215, 0.7103], ["O", 0.8314, 0.2398, 0.7649], ["O", 0.9953, 0.3524, 0.7169], ["Zr", 0.0921, 0.8799, 0.7904], ["O", 0.5088, 0.1084, 0.7652], ["O", 0.9109, 0.7713, 0.9057], ["O", 0.5241, 0.7272, 0.8574], ["O", 0.6068, 0.4281, 0.8511], ["O", 0.7947, 0.6521, 0.6587], ["O", 0.327, 0.3653, 0.7103], ["Ti", 0.7682, 0.4, 0.8455], ["O", 0.7676, 0.1028, 0.7086], ["O", 0.3211, 0.9066, 0.8917], ["Ti", 0.138, 0.1658, 0.9324], ["Ti", 0.1236, 0.6438, 0.6774], ["Ti", 0.1272, 0.627, 0.7396], ["O", 0.5029, 0.5544, 0.6573], ["O", 0.671, 0.291, 0.6597], ["O", 0.624, 0.9944, 0.799], ["O", 0.4827, 0.52, 0.9593], ["O", 0.0105, 0.9982, 0.9602], ["O", 0.179, 0.8562, 0.9579], ["Ti", 0.2335, 0.4868, 0.8674], ["Ti", 0.4323, 0.2118, 0.7881], ["Ti", 0.9727, 0.2075, 0.7429], ["O", 0.8269, 0.4924, 0.7587], ["O", 0.0321, 0.1238, 0.7127], ["O", 0.9524, 0.8522, 0.7596], ["Ti", 0.8795, 0.4039, 0.7844], ["O", 0.3416, 0.5827, 0.9026], ["Ti", 0.7792, 0.6193, 0.8869], ["O", 0.8313, 0.0198, 0.7536], ["O", 0.4795, 0.9896, 0.7179], ["O", 0.2884, 0.1287, 0.8619], ["O", 0.8866, 0.7024, 0.9621], ["O", 0.6946, 0.2988, 0.8064], ["O", 0.102, 0.2605, 0.7718], ["O", 0.1638, 0.0106, 0.9181], ["O", 0.3502, 0.5113, 0.7619], ["Zr", 0.2089, 0.1838, 0.6881], ["O", 0.4893, 0.9957, 0.6574], ["O", 0.629, 0.8206, 0.9584], ["O", 0.6416, 0.5101, 0.7073], ["Ti", 0.8358, 0.8822, 0.8327], ["O", 0.7385, 0.2256, 0.8567], ["O", 0.9378, 0.4605, 0.8247], ["O", 0.0219, 0.6854, 0.7973], ["O", 0.353, 0.1714, 0.6587], ["O", 0.3522, 0.7386, 0.7988], ["Zr", 0.5151, 0.369, 0.9384], ["O", 0.5062, 0.8301, 0.9145], ["Ti", 0.4884, 0.5188, 0.7389], ["Zr", 0.1585, 0.6394, 0.8169], ["Zr", 0.4944, 0.1327, 0.6831], ["Ti", 0.6747, 0.6679, 0.6819], ["O", 0.3146, 0.0927, 0.7118], ["O", 0.7177, 0.0803, 0.9063], ["O", 0.6528, 0.6362, 0.7565], ["O", 0.66, 0.3681, 0.9615], ["Zr", 0.8527, 0.9997, 0.6851], ["Zr", 0.6501, 0.0458, 0.749], ["O", 0.2751, 0.6302, 0.6558], ["O", 0.2055, 0.3349, 0.6596], ["O", 0.787, 0.1174, 0.9628], ["O", 0.3224, 0.6575, 0.9607], ["Ti", 0.4275, 0.7911, 0.8773], ["O", 0.8562, 0.5154, 0.8771], ["O", 0.7019, 0.8421, 0.6589], ["O", 0.4952, 0.9587, 0.8524], ["O", 0.6112, 0.5173, 0.9062], ["O", 0.1544, 0.294, 0.9594], ["O", 0.5123, 0.3523, 0.7559], ["O", 0.7847, 0.8207, 0.7101], ["O", 0.1483, 0.7946, 0.6589], ["Ti", 0.6487, 0.9924, 0.9405], ["O", 0.8589, 0.1678, 0.6576], ["O", 0.5037, 0.6397, 0.709], ["O", 0.8348, 0.0298, 0.8499], ["O", 0.2111, 0.8162, 0.7514], ["O", 0.0256, 0.0311, 0.6602], ["Ti", 0.2536, 0.3945, 0.7918], ["O", 0.202, 0.4669, 0.8233], ["Zr", 0.8432, 0.3, 0.6867], ["Ti", 0.5482, 0.5748, 0.8434], ["Ti", 0.3313, 0.9868, 0.854], ["O", 0.6722, 0.2711, 0.7147], ["O", 0.0619, 0.3632, 0.8765], ["Ti", 0.3467, 0.9978, 0.7413], ["O", 0.0095, 0.9384, 0.8226], ["O", 0.0132, 0.6226, 0.711], ["O", 0.3756, 0.4342, 0.8594], ["O", 0.348, 0.3049, 0.8029], ["O", 0.7513, 0.7076, 0.8536], ["O", 0.2169, 0.8608, 0.8287], ["O", 0.7393, 0.8353, 0.7988], ["Ti", 0.7845, 0.8281, 0.7543], ["Ti", 0.6141, 0.1095, 0.8257], ["O", 0.3517, 0.1793, 0.9595], ["Zr", 0.3339, 0.5231, 0.6839], ["Ti", 0.0099, 0.8473, 0.94], ["O", 0.566, 0.8324, 0.7555], ["O", 0.4836, 0.2121, 0.9061], ["O", 0.5064, 0.6022, 0.8083]]}, "definitions": "The barrier for holes is the channel's valence edge less the insulator's, and that for electrons is the insulator's conduction edge less the channel's. By our own rule, the glass's valence edge passes over one filled level for every 20 anions, which in oxides usually puts it 0.2 to 0.7 eV under the highest, and with nitrogen can put it further. Its conduction edge passes over up to as many empty levels that are spread over fewer than ten atoms.", "run_times": ["r²SCAN and HSE06 on the channel's crystal (4 atoms): 11 s on 16 vCPUs (Intel Xeon).", "melt, quench and vibrations of the glass with PET-MAD, 6 runs (102 atoms): 931 to 2,815 s each on 4 vCPUs (AMD EPYC, Intel Xeon).", "r²SCAN relaxation of the glass in the DFT code, 6 runs (102 atoms): 165 to 732 s each on 16 vCPUs (AMD EPYC, Intel Xeon).", "levels of the glass in the DFT code, once with HSE06 and twice with dielectric-dependent PBE0, 6 runs (102 atoms): 257 to 531 s each on 16 vCPUs (AMD EPYC, Intel Xeon).", "melt and quench of the insulator on the channel with PET-MAD, 10 runs (285 atoms): 976 to 1,726 s each on 16 vCPUs (AMD EPYC, Intel Xeon).", "r²SCAN relaxation of the stack in the DFT code, 10 runs (375 atoms): 345 to 921 s each on 16 vCPUs (AMD EPYC, Intel Xeon)."]}